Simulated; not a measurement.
{"formula": "CsBrO3", "space_group": "R3m", "property": "electric field gradients and quadrupole couplings", "method": {"name": "r²SCAN", "program": "dft", "known_error": "In our tests on 74 crystals, 83 quadrupole couplings of various elements lay typically 10% from the measured ones, and within 25% four times in five, though small ones can be far off."}, "notes": ["The gradients are for atoms at rest. Vzz is the tensor's principal value of largest size. A coupling is the size of eQVzz/h, for the isotope's tabulated quadrupole moment Q (Stone, IAEA, INDC(NDS)-0833, 2021).", "The remaining notes are on the crystal's structure and ground state.", "The gap in r²SCAN is typically 20 to 30% too narrow, by our tests."], "values": {"sites": {"Cs": {"Vzz_1e21_V_per_m2": 2.74, "asymmetry": 0.0, "isotope": "133Cs", "quadrupole_coupling_size_MHz": 0.228, "highest_NQR_line_MHz": 0.049}, "Br": {"Vzz_1e21_V_per_m2": -45.5, "asymmetry": 0.0, "Vzz_axis": "along c", "isotope": "79Br", "quadrupole_coupling_size_MHz": 340, "highest_NQR_line_MHz": 170}, "O": {"Vzz_1e21_V_per_m2": 19.3, "asymmetry": 0.07, "isotope": "17O", "quadrupole_coupling_size_MHz": 11.9, "highest_NQR_line_MHz": 3.57}}}, "structure": {"cell": {"a": 6.514, "c": 8.23}, "sites": [["Cs", "3a", 0, 0, 0], ["Br", "3a", 0, 0, 0.468], ["O", "9b", 0.1344, 0.8656, 0.3848]], "relaxed_in": "r²SCAN", "starting_structure": "a calculated one from the Materials Project"}, "ground_state": {"method": "r²SCAN", "program": "dft", "energy_above_hull_meV_per_atom": 135, "magnetic_order": "none"}, "notes_on_the_results": {"notes": ["By Löwdin's projections, Br's p orbital along the axis of Vzz holds 1.37 electrons, and the two across it 0.95 each on average. These counts move charge from anions to cations, so they compare only between sites with like neighbours, and to about 0.03 electron. In our tests such counts followed large changes of a gradient, but not always those of about 10%."]}, "run_times": {"this_property": ["r²SCAN single point with electric field gradients (5 atoms, 500 k-points): 7 s on 4 vCPUs (AMD EPYC).", "r²SCAN single point (5 atoms, 500 k-points): 8 s on 4 vCPUs (AMD EPYC).", "Together these used 60 vCPU-seconds."]}}